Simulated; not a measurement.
{"formula": "CsSbPo2", "space_group": "P2_1/c", "property": "point defect", "of": {"defect": "Mg on Sb's site"}, "method": {"name": "r²SCAN+rVV10 supercell at one k-point, searched from several starting structures in PBEsol, corrected for its size, and set against HSE06's band edges", "program": "VASP 6.6.1, with our DFT code for the band edges and the permittivity, and pydefect 0.10.1 for the correction", "known_error": "Twenty-four acceptors' levels were 0.26 eV from measured ones on average, and mostly too deep; formation energies were 0.5 eV off for Schottky and Frenkel pairs, nearly all in halides, and a like calculation of neutral oxygen vacancies was 0.8 eV off."}, "notes": ["Charges from +1 to −1 were calculated, in a supercell of 48 atoms whose images lie 11.1 Å apart. There, at one mean-value k-point, away from Γ, VASP relaxed nine defect structures with PBEsol, and then, with r²SCAN+rVV10, the best at each charge that the defect held. A relaxation stops, often at its first step in the second functional, once it is predicted to gain under 4 meV more in the first or 8 meV in the second, and that gain is counted. One that runs out of steps may have up to 50 meV left. The size correction (after Kumagai and Oba) uses a static permittivity of 10 to 34 by axis.", "This Mg has no valence electron left to give once the defect's charge is −1, so at +1 the further holes are on the host's atoms. Only the nearest neighbours are listed, so longer bonds may be left out.", "The remaining notes are on the crystal's structure and ground state.", "Rough estimates, from structures that learned potentials relaxed, put some other structures of this formula higher, and DFT didn't calculate them.", "Nearly all the compounds of Po from which the hull is built are copies of like elements' compounds, so a missing competing phase is likelier than usual.", "The ground state's band edges weren't searched for again with spin–orbit coupling, so its gap with that may be too wide. The ground state's two gaps alone don't show whether spin–orbit coupling has inverted the bands.", "Without spin–orbit coupling, the gap in r²SCAN+rVV10 of a compound of Pb, Bi or Po can be far wider than the real one, as it is in PbTe and Bi₂Te₃.", "With spin–orbit coupling a gap in r²SCAN+rVV10 is usually too narrow, unless the bands are inverted, so it needn't be nearer the real one than the gap without."], "caution": "Some of these results are doubtful; see the notes after them.", "values": {"host_band_gap_eV": 0.75, "stable_charges": [1, -1], "transition_levels": [{"charges": "+1/-1", "above_valence_band_eV": 0.36, "below_conduction_band_eV": 0.39}], "formation_energy_with_fermi_level_at_valence_band_top_eV": {"+1": 0.38, "-1": 1.1}, "formation_energy_with_fermi_level_in_mid_gap_eV": 0.73, "growth_for_these_energies": {"favours_the_defect": "most", "chemical_potentials_from_elements_at_0_K_eV": {"Mg": -1.62, "Sb": 0.0}, "in_equilibrium_with": ["the phases into which the crystal would decompose, in its place", "elemental Sb", "solid Cs₂Po₃ (structure by analogy)", "solid Cs₂Po₅ (structure by analogy)", "solid Cs₂Mg₃Po₄ (structure by analogy)"]}}, "structure": {"cell": {"a": 7.769, "b": 11.117, "c": 8.245, "beta": 103.47}, "sites": [["Cs", "4e", 0.1905, 0.0479, 0.2784], ["Sb", "4e", 0.4099, 0.6716, 0.3715], ["Po", "4e", 0.1449, 0.7564, 0.5354], ["Po", "4e", 0.3229, 0.0782, 0.7883]], "relaxed_in": "r²SCAN+rVV10", "starting_structure": "a guess, made by putting other elements into another crystal's structure, with its cell estimated from like compounds, by learned potentials and a fit to DFT's volumes"}, "ground_state": {"method": "r²SCAN+rVV10", "program": "our DFT code", "energy_above_hull_meV_per_atom": 20, "magnetic_order": "none"}, "notes_on_the_results": {"notes": ["Aligned by the mean electrostatic potential, HSE06's valence-band top lies 0.17 eV below r²SCAN+rVV10's, and its conduction-band bottom 0.10 eV above r²SCAN+rVV10's, whose gap is 0.48 eV with the supercell's settings. These values leave out spin–orbit coupling, which narrows the ground state's gap by 0.19 eV. Unless it is said below, a deep level stays put while those edges move, so its depth changes by that edge's shift.", "The level (+1/−1) takes more than one electron at once (negative U), and there the charge 0 lies 0.23 eV higher with its hole self-trapped (and its self-interaction taken out).", "At a charge of −1, it has 4 Po at 2.83 to 2.98 Å, where Sb had 4 Po at 2.87 to 3.25 Å, and lies 0.9 Å off the site. At a charge of +1, it has 4 Po at 2.81 to 3.00 Å, where Sb had 4 Po at 2.87 to 3.25 Å, and lies 0.8 Å off the site, and one Po atom has moved 1.1 Å towards the defect's site, and two Po have formed a bond of 3.04 Å.", "These energies put the crystal 20 meV per atom above its competing phases of other formulas, which is within the functional's error, so it is taken as level with them, which narrows the chemical potentials' range or fixes them.", "At a charge of +1 at least one starting structure didn't settle, or rearranged the whole cell, and is left out.", "These further numbers aren't settled. The distortion that traps the hole costs 0.44 eV, so that its light would peak at 0.18 eV.", "With the Fermi level at the valence-band top, the formation energy is 0.97 eV at a charge of 0. By these runs that charge is never stable."]}, "run_times": {"this_property": ["Our DFT code, r²SCAN single point (16 atoms, 12 k-points): 47 s on 4 vCPUs (Intel Xeon).", "Our DFT code, r²SCAN single point (16 atoms, 60 k-points): 35 s on 16 vCPUs (Intel Xeon).", "Our DFT code, r²SCAN single point with band energies, 3 runs (16 atoms, 45 k-points): from 19 s (bands at 4 k-points) to 62 s (bands at 100 k-points) on 16 vCPUs (Intel Xeon), summing to 2.1 min.", "Our DFT code, HSE06 single point with band energies (16 atoms, 20 k-points, bands at 5 k-points): 4.0 min on 32 vCPUs (AMD EPYC).", "Our DFT code, r²SCAN DFPT Γ-point phonons, permittivity and Born charges with their ground state (16 atoms, 60 k-points): 2.4 h on 16 vCPUs (Intel Xeon).", "pydefect, finite-size charge corrections, 11 runs: 2 to 4 s each on 4 vCPUs (AMD EPYC), summing to 30 s.", "Its runs, timed or not, include those on the perfect crystal, and any on an element, but not those behind its hull of competing phases."]}}